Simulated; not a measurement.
{"formula": "Sr3Sm2PuN6", "space_group": "C2/m", "property": "effective masses", "method": {"name": "r²SCAN without spin–orbit coupling or phonons, as the bare bands' conductivity masses, averaged over each edge's carriers at 300 K", "program": "Our DFT code and BoltzTraP2 26.3.1 (and our DFT code for the ground state's spin–orbit coupling)", "known_error": "We have no test on magnets or on bands as narrow as its electrons', whose masses depend strongly on the functional, and whose real carriers often hop as small polarons."}, "notes": ["A carrier's mass is the harmonic mean over directions.", "The distance to the next band is the least at one k-point, among the states within 0.1 eV of the edge.", "The masses are averaged over magnetic domains.", "A density-of-states mass is that of one band with both spins which would hold as many carriers.", "Real 4f levels, which are left out, can lie within the gap, and then take the place of a band edge.", "The moments are held in their order, which a real crystal may have lost at 300 K. Another order, even of nearly the same energy, can halve or double a heavy mass.", "In reality an actinide's 5f bands are much changed by spin–orbit coupling and by correlation, which are left out, so the figures for any edge that is made of them are only a rough guide.", "Coordinates of k are in the reciprocal axes of the conventional cell.", "The remaining notes are on the crystal's structure and ground state.", "Sm is calculated as trivalent, with its 4f electrons held in the core, so their moment and levels are left out. Its PAW file is pslibrary's, regenerated with an added f projector that was set by agreement with VASP.", "Sm's empty 4f level may really lie below the conduction band, and narrow the gap.", "A partly filled 5f shell has several states in r²SCAN, and a calculation can end in one that is up to 0.1 eV per atom above the lowest, with another gap and another ranking of the magnetic orders.", "r²SCAN puts the filled 5f levels of plutonium too high and the empty ones too low, so the real gap may be much wider than r²SCAN's.", "With spin–orbit coupling a gap in r²SCAN is usually too narrow, so it needn't be nearer the real one than the gap without.", "r²SCAN can choose the wrong magnetic order, or give one to a crystal that really has none."], "caution": "Some of these results are doubtful; see the notes after them.", "values": {"electron_mass_mₑ": 5.5, "electron_masses_by_direction_mₑ": {"at 2° from [101]": 3.6, "along [10−1]": 6.7, "along b": 8.5}, "electron_density_of_states_mass_mₑ": 4.2, "effective_density_of_conduction_states_at_300_K_per_cm3": 2.1e+20, "conduction_bottom_at": "zone-boundary point k = (0, 0, 0.5)", "distance_to_the_next_conduction_band_of_its_spin_eV": 0.01, "distance_to_the_conduction_bottom_of_the_other_spin_eV": 0.39, "hole_mass_mₑ": 1.4, "hole_masses_by_direction_mₑ": {"at 11° from the normal to the bc plane": 1.1, "along b": 1.5, "at 11° from c": 1.9}, "hole_density_of_states_mass_mₑ": 1.3, "effective_density_of_valence_states_at_300_K_per_cm3": 3.9e+19, "valence_top_at": "near k = (0.62, 0.17, −0.51)", "distance_to_the_next_valence_band_of_its_spin_eV": 0.62, "distance_to_the_valence_top_of_the_other_spin_eV": 0.82}, "structure": {"cell": {"a": 6.19, "b": 10.779, "c": 6.345, "beta": 109.11}, "sites": [["Sr", "2a", 0, 0, 0], ["Sr", "4g", 0, 0.3332, 0], ["Sm", "4h", 0, 0.1684, 0.5], ["Pu", "2d", 0, 0.5, 0.5], ["N", "4i", 0.2739, 0, 0.7016], ["N", "8j", 0.2232, 0.3468, 0.7112]], "relaxed_in": "r²SCAN", "starting_structure": "a calculated one from the Alexandria database"}, "ground_state": {"method": "r²SCAN", "program": "Our DFT code, and our DFT code for spin–orbit coupling", "energy_above_hull_meV_per_atom": 3, "magnetic_order_without_4f_moments": "ferromagnetic", "kind_of_order_is_decided_in_this_method": false}, "notes_on_the_results": {"notes": ["The gap of these bands, 0.45 eV, is well under HSE06's, 1.35, so their edges may be other states than the real ones, or have other shapes.", "The remaining notes are on the crystal's structure and ground state.", "The ground state's moments on plutonium are the spins alone, without the orbital moments that spin–orbit coupling brings. The real moments on plutonium, and their order, may be quite different, or they may vanish.", "The magnetic order is undecided, since an order that lay near or below parallel spins in rougher runs has no final run on this structure.", "A distortion to a lower symmetry strains the crystal by up to 0.5% and shifts atoms by up to 0.09 Å, which is averaged out in the structure that is given.", "The earlier builds can't add it with PAW files that hold 4f electrons in the core. The runs started from the ground state's moments, but not from its filling of the f orbitals, and may have ended in another. The two runs' gaps are 0.40 eV with the coupling and 0.53 eV without it, and the gap that is given adds that change to the ground state's own. The run with the coupling was started afresh, and also from the state without it. They ended up to 1.0 meV per atom apart, and the lowest is given, though there may be lower states. The spins' common axis was held where it started, and another may be lower in energy."]}, "run_times": {"this_property": ["Our DFT code, r²SCAN single point with band energies, 6 runs (12 atoms, 210 k-points, spin-polarised): from 71 s (bands at 1 k-point) to 2.5 min (bands at 320 k-points) on 16 vCPUs (Intel Xeon), summing to 9.4 min.", "BoltzTraP2, band interpolation and Boltzmann transport (12 atoms, 5 bands, 650 irreducible k-points): 16 s on 4 vCPUs (AMD EPYC).", "Together these used 2.5 vCPU-hours."]}}